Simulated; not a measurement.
{"formula": "HgSn3SbP", "space_group": "P2_1/m", "property": "surface energy and work function", "of": {"face": "(0 0 1)", "termination": "Sb, with 2 Sn at 1.41 Å beneath it as cut"}, "method": {"name": "r²SCAN+rVV10 on a slab", "program": "dft", "known_error": "In our r²SCAN tests, work functions were 0.2 eV too low on average and up to 0.7 (37 faces of 16 crystals), and five elements' mean surface energies within 21% of measurement; compounds' are untested."}, "notes": ["The surface stress is rough: in our test on one face of a metal, it went from 0.8 to 1.9 N/m with the mesh and the thickness.", "The cut breaks 13.8 Sn–Sb (3.19 to 3.27 Å) bonds per nm², for the two new faces together.", "The slab is bare and stoichiometric. A learned potential (PET-OMat) chose its cut and starting positions, from which r²SCAN+rVV10 relaxed it. A reconstruction may have been missed, and no other thickness was tried.", "The values leave out spin–orbit coupling."], "caution": "Some of these results are doubtful; see the notes after them.", "values": {"surface_energy_J_per_m2": 0.37, "work_function_eV": 4.49, "tensile_surface_stress_averaged_over_directions_N_per_m": 0.4, "outer_atoms_move_out_from_slab_middle_A": {"Sb": 0.15}}, "structure": {"cell": {"a": 7.206, "b": 4.022, "c": 11.468, "beta": 102.54}, "sites": [["Hg", "2e", 0.1435, 0.25, 0.179], ["Sn", "2e", 0.0674, 0.25, 0.6812], ["Sn", "2e", 0.546, 0.25, 0.6796], ["Sn", "2e", 0.7359, 0.25, 0.0147], ["Sb", "2e", 0.7364, 0.25, 0.4455], ["P", "2e", 0.3799, 0.25, 0.8709]], "relaxed_in": "r²SCAN+rVV10", "starting_structure": "a calculated one from the Alexandria database", "slab": {"atoms": 12, "thickness_A": 11.2, "surface_cell": {"a": 4.02, "b": 7.21, "gamma": 90.0}}}, "ground_state": {"method": "r²SCAN+rVV10", "program": "dft", "energy_above_hull_meV_per_atom": 83, "magnetic_order": "none"}, "notes_on_the_results": {"notes": ["The atoms of so soft a crystal can stay where the learned potential left them, with forces under the limit, so the outer atoms' moves are unsure."]}, "run_times": {"this_property": ["The learned potential PET-OMat, first guess at the structure, which DFT may not use (12 atoms): 9 s on 4 vCPUs (AMD EPYC).", "The learned potential PET-OMat, screening and relaxations of candidate slabs, 3 runs (at most 112 atoms): from 51 s (1 face) to 4.6 min (13 faces) on 16 vCPUs (AMD EPYC), summing to 6.4 min.", "r²SCAN+rVV10 relaxation in a fixed cell (12 atoms, 45 k-points, cell with vacuum, 5 steps): 27 s on 4 vCPUs (AMD EPYC).", "r²SCAN+rVV10 single point, 4 runs (12 atoms): from 55 s (112 k-points, cell with vacuum) to 72 s (700 k-points) on 4 vCPUs, summing to 4.2 min.", "r²SCAN+rVV10 relaxation in a fixed cell, 4 runs (24 atoms, cell with vacuum): from 50 s (27 k-points, 7 steps) to 83 s (36 k-points, 8 steps) on 16 vCPUs (AMD EPYC), summing to 4.5 min.", "r²SCAN+rVV10 single point, 4 runs (24 atoms, 70 k-points, cell with vacuum): 22 to 47 s each on 16 vCPUs (AMD EPYC), summing to 2.4 min.", "Together these used 3.9 vCPU-hours.", "These runs were for 5 cuts of its faces together."]}}